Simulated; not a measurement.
{"formula": "TmPO4", "space_group": "I4_1/amd", "property": "relaxed structure and ground state", "method": {"name": "BEEF-vdW", "program": "VASP 6.6.1", "in_general": "The crystal is relaxed with density functional theory in VASP, a plane-wave PAW code, using BEEF-vdW, a nonlocal van der Waals functional that was trained on molecules, solids and surfaces, with spin. DFT starts from a learned potential's guess (PET-MAD or PET-OMat) where that lies near the starting structure, and from the starting structure too where the guess goes far. A few collinear magnetic orders are tried wherever a moment survives, and the relaxation keeps the starting symmetry unless such an order lowers it. All this is at 0 K, for perfectly ordered crystals, without zero-point energy, spin–orbit coupling or a Hubbard U. VASP gives the energies, forces and stresses, and our own optimiser moves the atoms and the cell, with the stress corrected for the finite cutoff.", "caveats": ["Holding 4f in the core can leave false steps in formation energy against La and Lu, which keep it in the valence. We haven't measured them in BEEF-vdW. A frozen 4f shell overstates the lanthanides' contraction. In our r²SCAN tests against measured cells, insulators' volumes were typically 2% too large with Pr or Nd and 1 to 2% too small with Dy to Tm, against 0.5% too large with Y, La or Lu.", "Our PAW files hold the 4f electrons of Tm in the core, as those of a trivalent ion, so its 4f moments and levels are left out unless a method treats that shell by name."]}, "notes": ["Tm is calculated as trivalent, with its 4f electrons held in the core, so their moment and levels are left out.", "Holding 4f in the core can leave false steps in formation energy against La and Lu, which keep it in the valence. We haven't measured them in BEEF-vdW. A frozen 4f shell overstates the lanthanides' contraction. In our r²SCAN tests against measured cells, insulators' volumes were typically 2% too large with Pr or Nd and 1 to 2% too small with Dy to Tm, against 0.5% too large with Y, La or Lu."], "values": {"volume_Å3_per_atom": 11.91, "density_g_per_cm3": 6.13, "formation_energy_eV_per_atom": -3.051, "band_gap_eV": 6.12, "least_direct_gap_eV": 6.12, "magnetic_order_without_4f_moments": "none"}, "structure": {"origin_choice": 2, "cell": {"a": 6.899, "c": 6.008}, "sites": [["Tm", "4a", 0, 0.75, 0.125], ["P", "4b", 0, 0.25, 0.375], ["O", "16h", 0, 0.075, 0.2132]], "relaxed_in": "BEEF-vdW", "starting_structure": "a measured one from the Crystallography Open Database", "before_relaxation": {"space_group": "I4_1/amd", "origin_choice": 2, "cell": {"a": 6.829, "c": 5.98}, "sites": [["Tm", "4a", 0, 0.75, 0.125], ["P", "4b", 0, 0.25, 0.375], ["O", "16h", 0, 0.072, 0.213]]}}, "measured": ["Measured at an unlisted temperature: a = 6.829 Å and c = 5.980 Å (Ni et al., American Mineralogist 80, 21, 1995; COD 9001659). The relaxed volume is 2.5% larger. In the measured cell, the relaxed fractional coordinates put every atom within 0.03 Å of its measured place."], "notes_on_the_results": {"notes": ["Relaxed TmPO₄: space group I4_1/amd, 12 atoms in the primitive cell, 11.91 Å³ per atom, 6.13 g/cm³", "Neighbours: Tm has 8 O (4 at 2.30 and 4 at 2.36 Å) [distorted TmO₈ triangular dodecahedron]. P has 4 O at 1.55 Å. O has 1 P at 1.55 Å and 2 Tm at 2.30 and 2.36 Å. The shortest Tm–Tm distance is 3.76 Å.", "Formation energy: −3.051 eV per atom, from hcp Tm (space group P6_3/mmc), black P (space group Cmce; measured enthalpies start from red P or else from white P, which lies higher) and O₂ molecules.", "Magnetism: no moments survive from a start with parallel spins. Tm's 4f moment is left out, since its 4f electrons are held in the core.", "Band gap (BEEF-vdW): 6.12 eV, direct, at Γ."]}, "run_times": {"this_calculation": ["VASP, BEEF-vdW single point, 2 runs (12 atoms): 24 s (32 k-points, spin-polarised, light settings) and 42 s (144 k-points) on 16 vCPUs (Intel Xeon).", "The learned potential PET-OMat, finite-difference Hessian to precondition DFT's relaxation (12 atoms): 9 s on 4 vCPUs (Intel Xeon).", "VASP, BEEF-vdW relaxation (12 atoms, 32 k-points, 3 steps): 59 s on 16 vCPUs (Intel Xeon).", "VASP, BEEF-vdW single point with band energies (12 atoms, 4×4×4 k-mesh, bands at 79 k-points): 1.9 min on 16 vCPUs (Intel Xeon).", "Together these used 64 vCPU-minutes."]}}